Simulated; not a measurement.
{"formula": "BaAs2", "space_group": "Pc", "property": "point defect", "of": {"defect": "N on As's site", "site": ["As", "2a", 0.898, 0.3467, 0.7138]}, "method": {"name": "HSE06 supercell at one k-point, with the atoms held where r²SCAN+rVV10 left them after a search in PBEsol, and corrected for its size", "program": "VASP 6.6.1, with our DFT code for the band gap and the permittivities, and pydefect 0.10.1 for the correction", "known_error": "This sort of defect wasn't checked systematically, but donors' levels deeper than 0.1 eV were 0.3 eV from measured ones on average, and anion vacancies' 0.5 eV."}, "notes": ["An electron that might trap itself beside it wasn't sought. Only the nearest neighbours are listed, so longer bonds may be left out."], "caution": "The crystal's structure or ground state is in some doubt; see the notes after the results.", "structure": {"cell": {"a": 6.58, "b": 12.606, "c": 8.099, "beta": 127.96}, "sites": [["Ba", "2a", 0, 0.0771, 0], ["Ba", "2a", 0.2791, 0.2741, 0.5697], ["Ba", "2a", 0.5516, 0.4163, 0.2027], ["As", "2a", 0.1051, 0.4885, 0.2394], ["As", "2a", 0.4305, 0.0777, 0.9055], ["As", "2a", 0.5727, 0.1083, 0.4622], ["As", "2a", 0.7189, 0.155, 0.2526], ["As", "2a", 0.8529, 0.3439, 1.0026], ["As", "2a", 0.898, 0.3467, 0.7138]], "relaxed_in": "r²SCAN+rVV10", "starting_structure": "a measured one from the Crystallography Open Database"}, "values": {"host_band_gap_eV": 0.82, "stable_charges": [0], "transition_levels": []}, "ground_state": {"method": "r²SCAN+rVV10", "program": "our DFT code", "energy_above_hull_meV_per_atom": 0, "magnetic_order": "none"}, "notes_on_the_results": {"notes": ["Charges from +2 to −2 were calculated, in a supercell of 54 atoms whose images lie 10.4 Å apart. There, at one mean-value k-point, away from Γ, VASP relaxed 18 defect structures with PBEsol, and then, with r²SCAN+rVV10, the best at each charge that the defect held. A relaxation stops, often at its first step in the second functional, once it is predicted to gain under 4 meV more in the first or 8 meV in the second, and that gain is counted. One that runs out of steps may have up to 50 meV left. The size correction (after Kumagai and Oba) uses a static permittivity of 16 to 22 by axis. Of three sites it is on the one that is lowest at a charge of 0, by 0.15 and 0.23 eV in PBEsol. Its other charges were started only there, and on another site its levels may differ. Of the six sites that As has, only three were calculated.", "VASP then ran HSE06 on two of the defect's structures and on the perfect cell, with the atoms held. Those are the states that were stable in r²SCAN or might become so, and the hybrid hasn't tested any other charge. The valence-band top is the perfect cell's highest level, moved by r²SCAN's step from its k-point to the true top, and the gap of 0.8 eV is HSE06's by our DFT code.", "The defect is neutral at every Fermi level, with no level found in the gap. No positive state was found to be stable in the gap. No negative state was found to be stable in the gap (though the crossing (0/−2) lies only 0.26 eV inside the conduction band).", "Counting from the valence-band top, the study from r²SCAN+rVV10's energies, in the same gap, has no level in the gap.", "At a charge of 0, it has 2 As at 1.89 Å, where As had 2 As at 2.42 to 2.53 Å, and lies 1.2 Å off the site, and one As atom has moved 0.7 Å towards the defect's site.", "The remaining notes are on the crystal's structure and ground state.", "At its size, the gap in r²SCAN+rVV10 is typically 20 to 40% too narrow, by our tests, and can be under half the real one."]}, "run_times": {"this_property": ["Our DFT code, r²SCAN single point (18 atoms, 18 k-points): 29 s on 4 vCPUs (AMD EPYC).", "Our DFT code, r²SCAN single point (18 atoms, 80 k-points): 26 s on 16 vCPUs (AMD EPYC).", "Our DFT code, r²SCAN single point with band energies, 2 runs (18 atoms, 48 k-points): 47 s (bands at 21 k-points) and 56 s (bands at 108 k-points) on 16 vCPUs (AMD EPYC).", "Our DFT code, r²SCAN single point with band energies (18 atoms, 40 k-points, bands at 4 k-points): 43 s on 4 vCPUs (AMD EPYC).", "Our DFT code, HSE06 single point with band energies (18 atoms, 32 k-points, bands at 5 k-points): 5.3 min on 32 vCPUs (AMD EPYC).", "Our DFT code, r²SCAN DFPT Γ-point phonons, permittivity and Born charges with their ground state (18 atoms, 80 k-points, 196-point k-mesh for the density and further k-points of its own for the field's response): 11 min on 16 vCPUs (AMD EPYC).", "pydefect, finite-size charge corrections, 16 runs: 2 to 3 s each on 4 vCPUs (AMD EPYC), summing to 36 s.", "Its runs, timed or not, include those on the perfect crystal, and the semilocal search for the defect's structures."]}}